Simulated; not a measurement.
{"formula": "Ta2VMo", "space_group": "P4/mmm", "property": "plasma frequency and Fermi velocity", "method": {"name": "r²SCAN", "program": "The DFT code and BoltzTraP2 26.3.1", "known_error": "In our tests on 28 metals, its plasma frequencies missed the measured ones by 13% in the median and were mostly too high, most of all in the magnets Fe and FeSn, at 1.7 and 2.6 times the measured."}, "notes": ["BoltzTraP2 interpolated the bands from 2326 irreducible k-points. The sums over the Fermi surface are at 300 K, without spin–orbit coupling. The plasma frequency is Drude's, unscreened. All electrons are taken to have one mean free path λ, which isn't calculated. Correlations that make electrons heavier are left out.", "These are the figures of the magnetic order that is given, and can change much with that order.", "The remaining notes are on the crystal's structure and ground state.", "r²SCAN can give a metal moments that are too large, or that the real one lacks, and can choose the wrong order."], "values": {"plasma_frequency_eV": 4.81, "rms_fermi_velocity_1e5_m_per_s": 3.82, "resistivity_times_mean_free_path_1e-16_ohm_m2": 9.17, "lowest_plasma_frequency_eV": 4.39, "highest_plasma_frequency_eV": 5.01, "resistivity_times_mean_free_path_along_best_axis_1e-16_ohm_m2": 8.38, "resistivity_times_mean_free_path_along_worst_axis_1e-16_ohm_m2": 11.3}, "structure": {"cell": {"a": 3.216, "c": 6.36}, "sites": [["Ta", "2g", 0, 0, 0.2521], ["V", "1c", 0.5, 0.5, 0], ["Mo", "1d", 0.5, 0.5, 0.5]], "relaxed_in": "r²SCAN", "starting_structure": "a calculated one from the Alexandria database"}, "ground_state": {"method": "r²SCAN", "program": "dft", "energy_above_hull_meV_per_atom": 63, "magnetic_order": "antiferromagnetic"}, "notes_on_the_results": {"notes": ["The plasma frequency is 5.01 eV in the ab plane and 4.39 along c, with a root mean square of 4.81. On their own k-mesh, these sums have 1.00 states per eV and atom at the Fermi level.", "The resistivity times λ is 8.38 × 10⁻¹⁶ Ω m² in the ab plane and 11.3 along c, with a harmonic mean of 9.17."]}, "run_times": {"this_property": ["r²SCAN single point with band energies, 12 runs (8 atoms, 1,728 k-points, spin-polarised): from 17 s (bands at 65 k-points) to 1.9 min (bands at 775 k-points) on 16 vCPUs, summing to 7.4 min.", "BoltzTraP2, band interpolation and Boltzmann transport, 5 runs (8 atoms, 16 bands): from 12 s (65 irreducible k-points) to 70 s (2,326 irreducible k-points) on 4 vCPUs (AMD EPYC), summing to 2.2 min.", "Together these used 2.1 vCPU-hours."]}}